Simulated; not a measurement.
{"series": "dissociative adsorption, as the site changes (reaction: SiH₄(g) → SiH₃* + H*; crystal: Si; face: (001)-2×1; cover of the other sites: none)", "what_changes": "the site", "about": "These values are gathered from the members' own records, and the series may have further members that aren't given here. A pair of members is compared in the methods that have both. The methods disagree on it if two put it in opposite orders, each by more than any stated margin, and it's otherwise too close to tell if one is within that margin. Signs are counted likewise. A percentage is null where the mean size is within the margin. Agreement between methods doesn't show that they're right.", "quantities": [{"quantity": "the barrier from the lowest earlier minimum on the surface to the saddle, in eV", "methods_and_checks": ["Plane-wave PAW DFT on slabs in the DFT code, with no zero-point terms. A learned potential proposed the structures, r²SCAN+rVV10 converged them, and any other method is a single point on those. This sort of step missed our check against measurements. Against 3 measured activation energies of hydrides' and HCl's sticking on Si(001) and Ge(001), with zero-point terms added and the lowest of our mechanisms for each, r²SCAN+rVV10 was off by 0.33 eV on average (98% of their mean size), and too low in each. On the same structures the error was 0.26 eV (77%) in HSE06-D3(BJ), 0.21 eV (62%) in rev-vdW-DF2, 0.19 eV (57%) in RPBE. An apparent activation energy of sticking is only a rough measure of the saddle's energy from the gas. RPBE has no dispersion term, so can put a state that dispersion binds, as it does a large adsorbed molecule, far too high. The methods' agreement is therefore also counted without it."], "members": [{"member": "at facing atoms of two dimer rows (bare Si and bare Si)", "note": "Its own record lists a doubt.", "r²SCAN+rVV10": 0.03, "HSE06-D3(BJ)": 0.01, "rev-vdW-DF2": 0.04, "RPBE": 0.12}, {"member": "at neighbouring atoms of two dimers in one row (bare Si and bare Si)", "note": "Its own record lists a doubt.", "r²SCAN+rVV10": 0.42, "HSE06-D3(BJ)": 0.5, "rev-vdW-DF2": 0.4, "RPBE": 0.24}, {"member": "at the two atoms of one dimer (bare Si and bare Si)", "note": "Its own record lists a doubt.", "r²SCAN+rVV10": 0.23, "HSE06-D3(BJ)": 0.26, "rev-vdW-DF2": 0.3, "RPBE": 0.28}], "agreement": {"margin": 0.03, "all methods but RPBE": {"on_each_member's_sign": {"agree": 2, "disagree": 0, "too_close_to_tell": 1}, "on_each_pair's_order": {"agree": 3, "disagree": 0}}, "all methods": {"on_each_member's_sign": {"agree": 2, "disagree": 0, "too_close_to_tell": 1}, "on_each_pair's_order": {"agree": 2, "disagree": 1}}, "HSE06-D3(BJ) against r²SCAN+rVV10": {"on_each_member's_sign": {"agree": 2, "disagree": 0, "too_close_to_tell": 1}, "on_each_pair's_order": {"agree": 3, "disagree": 0}, "mean_difference": 0.03, "mean_absolute_difference_as_percent_of_the_mean_size": 19.1, "mean_absolute_difference_in_changes_between_members_as_percent_of_their_mean_size": 25.6}, "rev-vdW-DF2 against r²SCAN+rVV10": {"on_each_member's_sign": {"agree": 2, "disagree": 0, "too_close_to_tell": 1}, "on_each_pair's_order": {"agree": 3, "disagree": 0}, "mean_difference": 0.02, "mean_absolute_difference_as_percent_of_the_mean_size": 14.7, "mean_absolute_difference_in_changes_between_members_as_percent_of_their_mean_size": 23.1}, "RPBE against r²SCAN+rVV10": {"on_each_member's_sign": {"agree": 2, "disagree": 0, "too_close_to_tell": 1}, "on_each_pair's_order": {"agree": 2, "disagree": 1}, "mean_difference": -0.0133, "mean_absolute_difference_as_percent_of_the_mean_size": 47.1, "mean_absolute_difference_in_changes_between_members_as_percent_of_their_mean_size": 69.2}}}, {"quantity": "the largest rise on the whole way from the reactants to the products, any desorption included, in eV", "methods_and_checks": ["Plane-wave PAW DFT on slabs in the DFT code, with no zero-point terms. A learned potential proposed the structures, r²SCAN+rVV10 converged them, and any other method is a single point on those. This sort of step missed our check against measurements. Against 3 measured activation energies of hydrides' and HCl's sticking on Si(001) and Ge(001), with zero-point terms added and the lowest of our mechanisms for each, r²SCAN+rVV10 was off by 0.33 eV on average (98% of their mean size), and too low in each. On the same structures the error was 0.26 eV (77%) in HSE06-D3(BJ), 0.21 eV (62%) in rev-vdW-DF2, 0.19 eV (57%) in RPBE. An apparent activation energy of sticking is only a rough measure of the saddle's energy from the gas. RPBE has no dispersion term, so can put a state that dispersion binds, as it does a large adsorbed molecule, far too high. The methods' agreement is therefore also counted without it."], "members": [{"member": "at facing atoms of two dimer rows (bare Si and bare Si)", "note": "Its own record lists a doubt.", "r²SCAN+rVV10": 0.03, "HSE06-D3(BJ)": 0.01, "rev-vdW-DF2": 0.04, "RPBE": 0.27}, {"member": "at neighbouring atoms of two dimers in one row (bare Si and bare Si)", "note": "Its own record lists a doubt.", "r²SCAN+rVV10": 0.42, "HSE06-D3(BJ)": 0.5, "rev-vdW-DF2": 0.4, "RPBE": 0.4}, {"member": "at the two atoms of one dimer (bare Si and bare Si)", "note": "Its own record lists a doubt.", "r²SCAN+rVV10": 0.23, "HSE06-D3(BJ)": 0.26, "rev-vdW-DF2": 0.3, "RPBE": 0.28}], "agreement": {"margin": 0.03, "all methods but RPBE": {"on_each_member's_sign": {"agree": 2, "disagree": 0, "too_close_to_tell": 1}, "on_each_pair's_order": {"agree": 3, "disagree": 0}}, "all methods": {"on_each_member's_sign": {"agree": 2, "disagree": 0, "too_close_to_tell": 1}, "on_each_pair's_order": {"agree": 2, "disagree": 0, "too_close_to_tell": 1}}, "HSE06-D3(BJ) against r²SCAN+rVV10": {"on_each_member's_sign": {"agree": 2, "disagree": 0, "too_close_to_tell": 1}, "on_each_pair's_order": {"agree": 3, "disagree": 0}, "mean_difference": 0.03, "mean_absolute_difference_as_percent_of_the_mean_size": 19.1, "mean_absolute_difference_in_changes_between_members_as_percent_of_their_mean_size": 25.6}, "rev-vdW-DF2 against r²SCAN+rVV10": {"on_each_member's_sign": {"agree": 2, "disagree": 0, "too_close_to_tell": 1}, "on_each_pair's_order": {"agree": 3, "disagree": 0}, "mean_difference": 0.02, "mean_absolute_difference_as_percent_of_the_mean_size": 14.7, "mean_absolute_difference_in_changes_between_members_as_percent_of_their_mean_size": 23.1}, "RPBE against r²SCAN+rVV10": {"on_each_member's_sign": {"agree": 2, "disagree": 0, "too_close_to_tell": 1}, "on_each_pair's_order": {"agree": 2, "disagree": 0, "too_close_to_tell": 1}, "mean_difference": 0.09, "mean_absolute_difference_as_percent_of_the_mean_size": 45.6, "mean_absolute_difference_in_changes_between_members_as_percent_of_their_mean_size": 66.7}}}, {"quantity": "the saddle's energy from the gas, in eV", "methods_and_checks": ["Plane-wave PAW DFT on slabs in the DFT code, with no zero-point terms. A learned potential proposed the structures, r²SCAN+rVV10 converged them, and any other method is a single point on those. This sort of step missed our check against measurements. Against 3 measured activation energies of hydrides' and HCl's sticking on Si(001) and Ge(001), with zero-point terms added and the lowest of our mechanisms for each, r²SCAN+rVV10 was off by 0.33 eV on average (98% of their mean size), and too low in each. On the same structures the error was 0.26 eV (77%) in HSE06-D3(BJ), 0.21 eV (62%) in rev-vdW-DF2, 0.19 eV (57%) in RPBE. An apparent activation energy of sticking is only a rough measure of the saddle's energy from the gas. RPBE has no dispersion term, so can put a state that dispersion binds, as it does a large adsorbed molecule, far too high. The methods' agreement is therefore also counted without it."], "members": [{"member": "at facing atoms of two dimer rows (bare Si and bare Si)", "note": "Its own record lists a doubt.", "r²SCAN+rVV10": -0.4, "HSE06-D3(BJ)": -0.55, "rev-vdW-DF2": -0.34, "RPBE": 0.27}, {"member": "at neighbouring atoms of two dimers in one row (bare Si and bare Si)", "note": "Its own record lists a doubt.", "r²SCAN+rVV10": -0.01, "HSE06-D3(BJ)": -0.05, "rev-vdW-DF2": 0.02, "RPBE": 0.4}, {"member": "at the two atoms of one dimer (bare Si and bare Si)", "note": "Its own record lists a doubt.", "r²SCAN+rVV10": -0.18, "HSE06-D3(BJ)": -0.24, "rev-vdW-DF2": -0.06, "RPBE": 0.29}], "agreement": {"margin": 0.03, "all methods but RPBE": {"on_each_member's_sign": {"agree": 2, "disagree": 0, "too_close_to_tell": 1}, "on_each_pair's_order": {"agree": 3, "disagree": 0}}, "all methods": {"on_each_member's_sign": {"agree": 0, "disagree": 3}, "on_each_pair's_order": {"agree": 2, "disagree": 0, "too_close_to_tell": 1}}, "HSE06-D3(BJ) against r²SCAN+rVV10": {"on_each_member's_sign": {"agree": 2, "disagree": 0, "too_close_to_tell": 1}, "on_each_pair's_order": {"agree": 3, "disagree": 0}, "mean_difference": -0.0833, "mean_absolute_difference_as_percent_of_the_mean_size": 42.4, "mean_absolute_difference_in_changes_between_members_as_percent_of_their_mean_size": 28.2}, "rev-vdW-DF2 against r²SCAN+rVV10": {"on_each_member's_sign": {"agree": 2, "disagree": 0, "too_close_to_tell": 1}, "on_each_pair's_order": {"agree": 3, "disagree": 0}, "mean_difference": 0.07, "mean_absolute_difference_as_percent_of_the_mean_size": 35.6, "mean_absolute_difference_in_changes_between_members_as_percent_of_their_mean_size": 23.1}, "RPBE against r²SCAN+rVV10": {"on_each_member's_sign": {"agree": 0, "disagree": 2, "too_close_to_tell": 1}, "on_each_pair's_order": {"agree": 2, "disagree": 0, "too_close_to_tell": 1}, "mean_difference": 0.517, "mean_absolute_difference_as_percent_of_the_mean_size": 262.7, "mean_absolute_difference_in_changes_between_members_as_percent_of_their_mean_size": 66.7}}}, {"quantity": "the adsorption energy, in eV", "methods_and_checks": ["Plane-wave PAW DFT on slabs in the DFT code, with no zero-point terms. A learned potential proposed the structures, r²SCAN+rVV10 converged them, and any other method is a single point on those. This sort of step missed our check against measurements. Against 3 measured activation energies of hydrides' and HCl's sticking on Si(001) and Ge(001), with zero-point terms added and the lowest of our mechanisms for each, r²SCAN+rVV10 was off by 0.33 eV on average (98% of their mean size), and too low in each. On the same structures the error was 0.26 eV (77%) in HSE06-D3(BJ), 0.21 eV (62%) in rev-vdW-DF2, 0.19 eV (57%) in RPBE. An apparent activation energy of sticking is only a rough measure of the saddle's energy from the gas. RPBE has no dispersion term, so can put a state that dispersion binds, as it does a large adsorbed molecule, far too high. The methods' agreement is therefore also counted without it."], "members": [{"member": "at facing atoms of two dimer rows (bare Si and bare Si)", "note": "Its own record lists a doubt.", "r²SCAN+rVV10": -0.43, "HSE06-D3(BJ)": -0.56, "rev-vdW-DF2": -0.39, "RPBE": 0.16}, {"member": "at neighbouring atoms of two dimers in one row (bare Si and bare Si)", "note": "Its own record lists a doubt.", "r²SCAN+rVV10": -0.43, "HSE06-D3(BJ)": -0.56, "rev-vdW-DF2": -0.39, "RPBE": 0.16}, {"member": "at the two atoms of one dimer (bare Si and bare Si)", "note": "Its own record lists a doubt.", "r²SCAN+rVV10": -0.41, "HSE06-D3(BJ)": -0.5, "rev-vdW-DF2": -0.36, "RPBE": 0.01}], "agreement": {"margin": 0.03, "all methods but RPBE": {"on_each_member's_sign": {"agree": 3, "disagree": 0}, "on_each_pair's_order": {"agree": 0, "disagree": 0, "too_close_to_tell": 3}}, "all methods": {"on_each_member's_sign": {"agree": 0, "disagree": 2, "too_close_to_tell": 1}, "on_each_pair's_order": {"agree": 0, "disagree": 2, "too_close_to_tell": 1}}, "HSE06-D3(BJ) against r²SCAN+rVV10": {"on_each_member's_sign": {"agree": 3, "disagree": 0}, "on_each_pair's_order": {"agree": 0, "disagree": 0, "too_close_to_tell": 3}, "mean_difference": -0.117, "mean_absolute_difference_as_percent_of_the_mean_size": 27.6, "mean_absolute_difference_in_changes_between_members_as_percent_of_their_mean_size": null}, "rev-vdW-DF2 against r²SCAN+rVV10": {"on_each_member's_sign": {"agree": 3, "disagree": 0}, "on_each_pair's_order": {"agree": 0, "disagree": 0, "too_close_to_tell": 3}, "mean_difference": 0.0433, "mean_absolute_difference_as_percent_of_the_mean_size": 10.2, "mean_absolute_difference_in_changes_between_members_as_percent_of_their_mean_size": null}, "RPBE against r²SCAN+rVV10": {"on_each_member's_sign": {"agree": 0, "disagree": 2, "too_close_to_tell": 1}, "on_each_pair's_order": {"agree": 0, "disagree": 0, "too_close_to_tell": 3}, "mean_difference": 0.533, "mean_absolute_difference_as_percent_of_the_mean_size": 126.0, "mean_absolute_difference_in_changes_between_members_as_percent_of_their_mean_size": null}}}, {"quantity": "the reaction energy, in eV", "methods_and_checks": ["Plane-wave PAW DFT on slabs in the DFT code, with no zero-point terms. A learned potential proposed the structures, r²SCAN+rVV10 converged them, and any other method is a single point on those. This sort of step missed our check against measurements. Against 3 measured activation energies of hydrides' and HCl's sticking on Si(001) and Ge(001), with zero-point terms added and the lowest of our mechanisms for each, r²SCAN+rVV10 was off by 0.33 eV on average (98% of their mean size), and too low in each. On the same structures the error was 0.26 eV (77%) in HSE06-D3(BJ), 0.21 eV (62%) in rev-vdW-DF2, 0.19 eV (57%) in RPBE. An apparent activation energy of sticking is only a rough measure of the saddle's energy from the gas. RPBE has no dispersion term, so can put a state that dispersion binds, as it does a large adsorbed molecule, far too high. The methods' agreement is therefore also counted without it."], "members": [{"member": "at facing atoms of two dimer rows (bare Si and bare Si)", "note": "Its own record lists a doubt.", "r²SCAN+rVV10": -2.07, "HSE06-D3(BJ)": -2.06, "rev-vdW-DF2": -1.64, "RPBE": -1.29}, {"member": "at neighbouring atoms of two dimers in one row (bare Si and bare Si)", "note": "Its own record lists a doubt.", "r²SCAN+rVV10": -2.14, "HSE06-D3(BJ)": -2.14, "rev-vdW-DF2": -1.73, "RPBE": -1.39}, {"member": "at the two atoms of one dimer (bare Si and bare Si)", "note": "Its own record lists a doubt.", "r²SCAN+rVV10": -2.28, "HSE06-D3(BJ)": -2.33, "rev-vdW-DF2": -2.04, "RPBE": -1.69}], "agreement": {"margin": 0.03, "all methods but RPBE": {"on_each_member's_sign": {"agree": 3, "disagree": 0}, "on_each_pair's_order": {"agree": 3, "disagree": 0}}, "all methods": {"on_each_member's_sign": {"agree": 3, "disagree": 0}, "on_each_pair's_order": {"agree": 3, "disagree": 0}}, "HSE06-D3(BJ) against r²SCAN+rVV10": {"on_each_member's_sign": {"agree": 3, "disagree": 0}, "on_each_pair's_order": {"agree": 3, "disagree": 0}, "mean_difference": -0.0133, "mean_absolute_difference_as_percent_of_the_mean_size": 0.9, "mean_absolute_difference_in_changes_between_members_as_percent_of_their_mean_size": 28.6}, "rev-vdW-DF2 against r²SCAN+rVV10": {"on_each_member's_sign": {"agree": 3, "disagree": 0}, "on_each_pair's_order": {"agree": 3, "disagree": 0}, "mean_difference": 0.36, "mean_absolute_difference_as_percent_of_the_mean_size": 16.6, "mean_absolute_difference_in_changes_between_members_as_percent_of_their_mean_size": 90.5}, "RPBE against r²SCAN+rVV10": {"on_each_member's_sign": {"agree": 3, "disagree": 0}, "on_each_pair's_order": {"agree": 3, "disagree": 0}, "mean_difference": 0.707, "mean_absolute_difference_as_percent_of_the_mean_size": 32.7, "mean_absolute_difference_in_changes_between_members_as_percent_of_their_mean_size": 90.5}}}]}